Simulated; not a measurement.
{"formula": "Zn2SnS4", "space_group": "I-42m", "property": "Bader charges", "method": {"name": "r²SCAN, with Bader's analysis of the density", "program": "our DFT code", "known_error": "In our tests on over 100 crystals, our DFT code's and VASP's mean charges of an element differed by 0.01 e in the median, and by about 0.3 e at most, in perchlorates, where our DFT code's match a calculation with all the electrons."}, "notes": ["A Bader charge is not an oxidation state: in a salt it's usually smaller, and in an alloy it also counts how the atoms share the space.", "Our own script averages the atoms' charges, and gives any maximum of the density on a bond between two like atoms of a non-metal or metalloid to those atoms.", "The values leave out spin–orbit coupling.", "The remaining notes are on the crystal's structure and ground state.", "The gap in r²SCAN is typically 20 to 30% too narrow, by our tests."], "structure": {"cell": {"a": 5.428, "c": 10.711}, "sites": [["Zn", "4d", 0, 0.5, 0.25], ["Sn", "2a", 0, 0, 0], ["S", "8i", 0.2385, 0.2385, 0.3752]], "relaxed_in": "r²SCAN", "starting_structure": "a calculated one, made by putting other elements into a structure from the Materials Project or the Crystallography Open Database and relaxing it with the learned potential PET-OMat"}, "values": {"mean_charges_e": {"Zn": 0.96, "Sn": 1.6, "S": -0.88}, "mean_basin_volumes_Å3": {"Zn": 13.3, "Sn": 18.2, "S": 28.2}}, "ground_state": {"method": "r²SCAN", "program": "our DFT code", "energy_above_hull_meV_per_atom": 42, "magnetic_order": "none"}, "run_times": {"this_property": ["Our DFT code, r²SCAN single point with Bader charges (7 atoms, 245 k-points): 12 s on 4 vCPUs (AMD EPYC)."]}}